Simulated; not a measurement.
{"formula": "Sc2Ta3Ge4", "space_group": "P2_1/c", "property": "electric field gradients and quadrupole couplings", "method": {"name": "r²SCAN", "program": "dft", "known_error": "In our tests on 74 crystals, 83 quadrupole couplings of various elements lay typically 10% from the measured ones, and within 25% four times in five, though small ones can be far off."}, "notes": ["The gradients are for atoms at rest. Vzz is the tensor's principal value of largest size. A coupling is the size of eQVzz/h, for the isotope's tabulated quadrupole moment Q (Stone, IAEA, INDC(NDS)-0833, 2021). A site's number counts its element's sites in the structure's order.", "Spin–orbit coupling is left out, which can move the gradients at and beside Ta. In our tests it moved some heavy elements' by next to nothing, and Bi's in Bi₂Se₃ by over half."], "caution": "Some of these results are doubtful; see the notes after them.", "values": {"sites": {"Sc": {"Vzz_1e21_V_per_m2": 1.28, "asymmetry": 0.73, "Vzz_axis": "at 77° to its shortest bond (to Ge)", "isotope": "45Sc", "quadrupole_coupling_size_MHz": 6.81, "highest_NQR_line_MHz": 1.38}, "Ta1": {"Vzz_1e21_V_per_m2": 14.0, "asymmetry": 0.44, "isotope": "181Ta", "quadrupole_coupling_size_MHz": 1071, "highest_NQR_line_MHz": 225}, "Ta2": {"Vzz_1e21_V_per_m2": 10.3, "asymmetry": 0.42, "isotope": "181Ta", "quadrupole_coupling_size_MHz": 790, "highest_NQR_line_MHz": 166}, "Ge1": {"Vzz_1e21_V_per_m2": 9.33, "asymmetry": 0.44, "isotope": "73Ge", "quadrupole_coupling_size_MHz": 44.2, "highest_NQR_line_MHz": 7.25}, "Ge2": {"Vzz_1e21_V_per_m2": -8.82, "asymmetry": 0.91, "isotope": "73Ge", "quadrupole_coupling_size_MHz": 41.8, "highest_NQR_line_MHz": 6.48}}}, "structure": {"cell": {"a": 6.987, "b": 6.986, "c": 6.823, "beta": 109.66}, "sites": [["Sc", "4e", 0.3151, 0.1711, 0.4449], ["Ta", "2a", 0, 0, 0], ["Ta", "4e", 0.2465, 0.6789, 0.2557], ["Ge", "4e", 0.019, 0.1325, 0.636], ["Ge", "4e", 0.4191, 0.5299, 0.6504]], "relaxed_in": "r²SCAN", "starting_structure": "a calculated one from the Alexandria database"}, "ground_state": {"method": "r²SCAN", "program": "dft", "energy_above_hull_meV_per_atom": 0, "magnetic_order": "none"}, "notes_on_the_results": {"notes": ["At Ta1, Ta2, Ge1 and Ge2, a coarser mesh of k-points may change the gradient by up to a quarter, or by 0.04 × 10²¹ V/m² where it is small.", "Where the asymmetry is near 1, Vzz's sign and axis say little."]}, "run_times": {"this_property": ["r²SCAN single point with electric field gradients, 2 runs (18 atoms): 23 s (280 k-points) and 31 s (576 k-points) on 16 vCPUs (AMD EPYC)."]}}